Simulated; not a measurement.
{"formula": "MnCoPtGa", "space_group": "F-43m", "property": "plasma frequency and Fermi velocity", "method": {"name": "r²SCAN", "program": "The DFT code and BoltzTraP2 26.3.1", "known_error": "In our tests on 28 metals, its plasma frequencies missed the measured ones by 13% in the median and were mostly too high, most of all in the magnets Fe and FeSn, at 1.7 and 2.6 times the measured."}, "notes": ["BoltzTraP2 interpolated the bands from 145 irreducible k-points. The sums over the Fermi surface are at 300 K, without spin–orbit coupling. The plasma frequency is Drude's, unscreened. All electrons are taken to have one mean free path λ, which isn't calculated. Correlations that make electrons heavier are left out.", "These are the figures of the magnetic order that is given, and can change much with that order.", "The remaining notes are on the crystal's structure and ground state.", "r²SCAN can give a metal moments that are too large, or that the real one lacks, and can choose the wrong order."], "structure": {"cell": {"a": 5.98}, "sites": [["Mn", "4a", 0, 0, 0], ["Co", "4c", 0.25, 0.25, 0.25], ["Pt", "4d", 0.75, 0.75, 0.75], ["Ga", "4b", 0.5, 0.5, 0.5]], "relaxed_in": "r²SCAN", "starting_structure": "a calculated one from the Open Quantum Materials Database"}, "values": {"plasma_frequency_eV": 5.63, "rms_fermi_velocity_1e5_m_per_s": 8.03, "resistivity_times_mean_free_path_1e-16_ohm_m2": 13.1, "spin_polarisation_of_current_percent": 89}, "ground_state": {"method": "r²SCAN", "program": "dft", "energy_above_hull_meV_per_atom": 0, "magnetic_order": "ferromagnetic"}, "notes_on_the_results": {"notes": ["The mean plasma frequency is 5.47 eV for the majority spin and 1.32 eV for the minority spin, which add in squares. In these sums the two spins have 0.18 and 0.07 states per eV and atom, with root-mean-square velocities of 9.18 and 3.57 × 10⁵ m/s. With one relaxation time, the current's spin polarisation is 89%, in favour of the majority spin."]}, "run_times": {"this_property": ["r²SCAN single point with band energies, 3 runs (4 atoms, 16×16×16 k-mesh, spin-polarised): from 23 s (bands at 56 k-points) to 38 s (bands at 320 k-points) on 4 vCPUs (AMD EPYC), summing to 86 s.", "BoltzTraP2, band interpolation and Boltzmann transport, 2 runs (4 atoms, 6 bands): 11 s (56 irreducible k-points) and 11 s (145 irreducible k-points) on 4 vCPUs (AMD EPYC).", "Together these used 7.2 vCPU-minutes."]}}